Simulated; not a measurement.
{"formula": "La6C3F2", "space_group": "C2/m", "property": "magnetic moments under pressure", "method": {"name": "r²SCAN, from cells of slightly less and more volume with the shape and atoms relaxed, at 0 K", "program": "dft", "known_error": "In our tests of r²SCAN on three strongly magnetic metals, the net moment's fall with pressure was within 12% of the measured one in two of them, but three times too small in YFe₂, and in 29 crystals whose d ln m/d ln V was 1 or more, another meta-GGA found no magnetic order in half, and typically differed by a factor of two in the rest."}, "caution": "The crystal's structure or ground state is in some doubt; see the notes after the results.", "values": {"log_moment_slope_with_log_volume": 0.47, "hydrostatic_bulk_modulus_GPa": 64.1}, "structure": {"cell": {"a": 6.582, "b": 11.386, "c": 6.735, "beta": 109.07}, "sites": [["La", "4i", 0.2528, 0, 0.7759], ["La", "8j", 0.2401, 0.1693, 0.2276], ["C", "2a", 0, 0, 0], ["C", "4g", 0, 0.331, 0], ["F", "4h", 0, 0.166, 0.5]], "relaxed_in": "r²SCAN", "starting_structure": "a calculated one from the Alexandria database"}, "ground_state": {"method": "r²SCAN", "program": "dft", "energy_above_hull_meV_per_atom": 11, "magnetic_order": "ferromagnetic", "kind_of_order_is_decided_in_this_method": false}, "notes_on_the_results": {"notes": ["With 2% less and more volume (steps of 0.02 in ln V), and the shape and atoms relaxed, in the same magnetic order, the pressure changes by +1.34 and −1.22 GPa, which is a bulk modulus of 64.1 GPa. Each 1% of volume changes a by 0.25%, b by 0.25% and c by 0.47%, and the angles too.", "The integral of the spin density's size, which is 0.11 μB per atom, changes by −0.95% when squeezed and by +0.91% when stretched, so d ln m/d ln V is 0.47. The net moment changes by −0.012 and +0.011 μB per formula unit.", "The remaining notes are on the crystal's structure and ground state.", "The magnetic order is undecided, since a rougher run with opposed spins, which are slight within the atomic spheres, ended near or below parallel spins and wasn't followed up. DFT often gives a metal weak moments that the real one lacks, so this one's may not be real."]}, "run_times": {"this_property": ["r²SCAN relaxation in a fixed cell, 7 runs (11 atoms, 448 k-points, spin-polarised): from 40 s (2 steps) to 1.7 min (4 steps) on 16 vCPUs (AMD EPYC), summing to 7.9 min."]}}